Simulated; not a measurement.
{"formula": "PtZnGe", "space_group": "P4/nmm", "property": "electric field gradients and quadrupole couplings", "method": {"name": "r²SCAN", "program": "dft", "known_error": "These runs use's own PAW data, which differ from the ground state's."}, "notes": ["The gradients are for atoms at rest. Vzz is the tensor's principal value of largest size. A coupling is the size of eQVzz/h, for the isotope's tabulated quadrupole moment Q (Stone, IAEA, INDC(NDS)-0833, 2021).", "Spin–orbit coupling is left out, which can move the gradients at and beside Pt. In our tests it moved some heavy elements' by next to nothing, and Bi's in Bi₂Se₃ by over half.", "We haven't compared a gradient at Pt with measurement, so the known error doesn't cover it."], "caution": "Some of these results are doubtful; see the notes after them.", "structure": {"origin_choice": 2, "cell": {"a": 3.571, "c": 7.365}, "sites": [["Pt", "2c", 0.25, 0.25, 0.2717], ["Zn", "2a", 0.75, 0.25, 0], ["Ge", "2c", 0.25, 0.25, 0.6246]], "relaxed_in": "r²SCAN", "starting_structure": "a calculated one from the Alexandria database"}, "values": {"sites": {"Pt": {"Vzz_1e21_V_per_m2": -23.6, "asymmetry": 0.0, "Vzz_axis": "along c (towards a neighbouring Ge)"}, "Zn": {"Vzz_1e21_V_per_m2": 0.44, "asymmetry": 0.0, "isotope": "67Zn", "quadrupole_coupling_size_MHz": 1.3, "highest_NQR_line_MHz": 0.389}, "Ge": {"Vzz_1e21_V_per_m2": -1.89, "asymmetry": 0.0, "isotope": "73Ge", "quadrupole_coupling_size_MHz": 8.93, "highest_NQR_line_MHz": 1.49}}}, "ground_state": {"method": "r²SCAN", "program": "dft", "energy_above_hull_meV_per_atom": 80, "magnetic_order": "none"}, "notes_on_the_results": {"notes": ["By Löwdin's projections in the DFT code, Pt's d orbitals hold 9.06 electrons, and dxy + dx²−y² − (dxz + dyz)/2 − dz² is −0.03, with z along the axis of Vzz. These counts move charge from anions to cations, so they compare only between sites with like neighbours, and to about 0.03 electron. A positive imbalance makes Vzz more positive, but uneven p orbitals, which aren't counted, often outweigh it.", "The gradient at Pt is what is left of large parts that cancel.", "At Zn and Ge, a coarser mesh of k-points may change the gradient by up to a quarter, or by 0.04 × 10²¹ V/m² where it is small.", "The remaining notes are on the crystal's structure and ground state.", "Another structure of this formula, one from Alexandria in space group F-43m, lies 49 meV per atom below the crystal."]}, "run_times": {"this_property": ["r²SCAN single point with electric field gradients (6 atoms, 4,096 k-points): 86 s on 4 vCPUs (Intel Xeon).", "r²SCAN single point with electric field gradients on a coarser k-mesh as a check (6 atoms, 1,960 k-points): 17 s on 4 vCPUs (Intel Xeon).", "r²SCAN single point (6 atoms, 968 k-points): 25 s on 4 vCPUs (Intel Xeon).", "Together these used 8.5 vCPU-minutes."]}}